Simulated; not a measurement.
{"formula": "Ba2CuZn4Ga3", "space_group": "P-4m2", "property": "optical response and colour of a metal", "method": {"name": "r²SCAN", "program": "dft", "known_error": "In our tests on 21 metals, its reflectance near 633 nm missed the measured one by 4 percentage points in the median, but by 19 to 28 in copper, TiN and AuAl₂, and in an earlier test by 38 in VN."}, "notes": ["The spectrum is that of independent particles, without local fields or spin–orbit coupling. The free electrons' damping isn't calculated, but taken as 0.1 eV. The transitions between bands are smeared by 0.1 eV, and their lifetimes, which would smooth peaks and dips, are left out.", "A reflectance is a flat surface's at normal incidence, and the colour is that of its mirror reflection in daylight. They and ε are means over polarisations. The film is free-standing and has that mean ε, and the sunlight is AM1.5G. The sphere is far smaller than the wavelength, and a value for a range is a mean over photon energy. The dip is the lowest clear local minimum from 390 to 750 nm, and its place is only rough.", "The lowest plasmon is taken as the first energy at which ε₁ rises through zero with an ε₂ under 2, or under 5 if that zero is sharp. The strongest peak of energy loss can lie far higher. Over 8 eV ε₁ often grazes zero, so the plasmon can be many eV wide, and another zero could have counted. Its energy hasn't been tested against measurement."], "structure": {"cell": {"a": 4.499, "c": 10.629}, "sites": [["Ba", "2g", 0, 0.5, 0.2464], ["Cu", "1a", 0, 0, 0], ["Zn", "1c", 0.5, 0.5, 0.5], ["Zn", "1d", 0, 0, 0.5], ["Zn", "2g", 0, 0.5, 0.8847], ["Ga", "1b", 0.5, 0.5, 0], ["Ga", "2g", 0, 0.5, 0.6285]], "relaxed_in": "r²SCAN", "starting_structure": "a calculated one from the Alexandria database"}, "values": {"unscreened_plasma_energy_of_free_electrons_eV": 4.23, "least_unscreened_plasma_energy_over_polarisations_eV": 3.21, "polarisation_of_plasmon_and_onset": "across c", "lowest_plasmon_eV": 10.93, "interband_onset_eV": null, "reflectance_percent": {"450 nm": 51, "550 nm": 57, "633 nm": 60, "650 nm": 60}, "permittivity_at_633_nm": {"ε1": -5.4, "ε2": 18}, "dip_in_reflectance": {"wavelength_nm": 420, "reflectance_percent": 50}, "interband_ε2": {"0.5 eV": 72, "0.75 eV": 43, "1 eV": 34, "1.25 eV": 25, "1.5 eV": 21, "2 eV": 18, "3 eV": 13, "5 eV": 5.0}, "plasmonic_quality_−ε1/ε2_at_633_nm": 0.29, "colour_CIELAB": {"L*": 80, "a*": 2, "b*": 5, "C*": 5}, "sunlight_absorbed_by_an_opaque_piece_percent": 38, "daylight_through_a_10_nm_film_percent": 27, "width_of_hyperbolic_range_eV": 0.0, "absorption_of_a_small_sphere_in_water_um2_per_um3": {"400 to 700 nm": 19, "700 to 1350 nm": 5.6}, "mean_interband_ε2_from_800_to_2500_nm": 35}, "ground_state": {"method": "r²SCAN", "program": "dft", "energy_above_hull_meV_per_atom": 72, "magnetic_order": "none"}, "notes_on_the_results": {"notes": ["The free electrons' plasma energy is 4.23 eV (4.7 across c and 3.2 along c). The plasmon is given for light polarised across c, where the crystal conducts best. With the transitions between bands, the lowest plasmon lies at 10.93 eV, where that polarisation's ε₁ rises through zero and ε₂, with the free electrons' part, is 0.67.", "For light polarised across c, the ε₂ of the transitions between bands is already over 1 at 0.3 eV, the lowest energy that is looked at, so no onset is given. A clear window, in which it stays under 1 just above the plasmon, is looked for only where the plasmon lies under 5 eV.", "At 633 nm, depending on the polarisation, it reflects 59% across c and 61% along c, a contrast of 2 points.", "The absorption of a small sphere of it in water has no strong, clear peak between 0.5 and 5 eV, but rises to 108 μm² per μm³ by 5 eV. The sphere's plasmon needs ε₁ near −3.5 and a small ε₂.", "From 2.48 eV to 3.37 eV, ε₁ is negative for one polarisation and positive for another. But to count as hyperbolic it has to be larger in size than ε₂ in both, and no such range is 0.05 eV wide. Within that stretch it comes nearest at 2.80 eV, where ε is −5.2 + 12i across c and 1.9 + 10i along c."]}, "run_times": {"this_property": ["r²SCAN single point with independent-particle optics (10 atoms, 294 k-points, 147-point k-mesh for the optics, 137 bands, k·p interpolation between the k-points): 2.1 min on 4 vCPUs (Intel Xeon)."]}}